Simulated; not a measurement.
{"formula": "S", "space_group": "R-3", "property": "relaxed structure and ground state", "method": {"name": "optB86b-vdW", "program": "VASP 6.6.1", "in_general": "The crystal is relaxed with density functional theory in VASP, a plane-wave PAW code, using optB86b-vdW, a nonlocal van der Waals functional, with spin. DFT starts from a learned potential's guess (PET-MAD or PET-OMat) where that lies near the starting structure, and from the starting structure too where the guess goes far. A few collinear magnetic orders are tried wherever a moment survives, and the relaxation keeps the starting symmetry unless such an order lowers it. All this is at 0 K, for perfectly ordered crystals, without zero-point energy, spin–orbit coupling or a Hubbard U. VASP gives the energies, forces and stresses, and our own optimiser moves the atoms and the cell, with the stress corrected for the finite cutoff."}, "values": {"volume_Å3_per_atom": 22.76, "density_g_per_cm3": 2.34, "formation_energy_eV_per_atom": 0.031, "band_gap_eV": 1.81, "least_direct_gap_eV": 1.95, "magnetic_order": "none"}, "structure": {"cell": {"a": 10.639, "c": 4.18}, "sites": [["S", "18f", 0.0422, 0.1943, 0.1086]], "relaxed_in": "optB86b-vdW", "starting_structure": "a measured one from the Crystallography Open Database", "before_relaxation": {"space_group": "R-3", "cell": {"a": 10.818, "c": 4.28}, "sites": [["S", "18f", 0.0428, 0.1882, 0.1055]]}}, "measured": ["Measured at an unlisted temperature: a = 10.818 Å and c = 4.280 Å (Donohue et al., Journal of the American Chemical Society, 1961; COD 9012311). The relaxed volume is 5.5% smaller. In the measured cell, the relaxed fractional coordinates put every atom within 0.08 Å of its measured place."], "notes_on_the_results": {"notes": ["Relaxed S: space group R-3, 6 atoms in the primitive cell, 22.76 Å³ per atom, 2.34 g/cm³", "Neighbours: S has 2 S at 2.09 Å (103° apart).", "The strongest bonds, judged by their lengths, form separate S₆ groups, and the shortest contact between those is S–S at 3.33 Å.", "Formation energy: 0.031 eV per atom, from orthorhombic S₈ (space group Fddd).", "Magnetism: no moments survive from a start with parallel spins.", "Band gap (optB86b-vdW): 1.81 eV, indirect, from the zone-boundary point k = (0, 1, 0.5) to a point near k = (0.48, −0.41, 0.15). The least direct gap is 1.95 eV, at the zone-boundary point k = (0, 1, 0.5). Here k is in the reciprocal axes of the conventional cell."]}, "run_times": {"this_calculation": ["VASP, optB86b-vdW single point (6 atoms, 54 k-points, spin-polarised, light settings): 23 s on 16 vCPUs (Intel Xeon).", "The learned potential PET-OMat, finite-difference Hessian to precondition DFT's relaxation, 3 runs (6 atoms): 9 to 10 s each on 4 vCPUs, summing to 28 s.", "VASP, optB86b-vdW relaxation, 3 runs (6 atoms): from 42 s (54 k-points, 3 steps) to 1.9 min (54 k-points, 8 steps) on 16 vCPUs, summing to 3.8 min.", "VASP, optB86b-vdW single point with band energies (6 atoms, 112 k-points, bands at 140 k-points): 58 s on 16 vCPUs (AMD EPYC).", "Together these used 85 vCPU-minutes."]}}